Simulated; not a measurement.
{"formula": "Na3Ag5F8", "space_group": "R-3m", "property": "refractive index and optical absorption", "method": {"name": "r²SCAN by independent particles, moved to HSE06's gap, without excitons, local fields, phonons or spin–orbit coupling", "program": "dft", "known_error": "In our tests on 54 crystals with direct gaps over 1.2 eV, it missed the refractive index measured below the gap by 3% on average, while Abbe numbers were about a quarter too high, and absorption near the edge was often only half the measured."}, "notes": ["The onsets share the error of HSE06's gap. In our tests on 80 compounds of Cu or Ag, HSE06 missed the measured gap by 0.35 eV on average, and was usually too narrow.", "The remaining notes are on the crystal's structure and ground state.", "r²SCAN puts Cu's and Ag's filled d levels too high, so such a compound's gap is typically 1 to 2 eV too narrow, and can close."], "caution": "Some of these results are doubtful; see the notes after them.", "structure": {"cell": {"a": 6.643, "c": 17.372}, "sites": [["Na", "9d", 0.5, 0, 0.5], ["Ag", "3a", 0, 0, 0], ["Ag", "3b", 0, 0, 0.5], ["Ag", "9e", 0.5, 0, 0], ["F", "6c", 0, 0, 0.2419], ["F", "18h", 0.1593, 0.8407, 0.0907]], "relaxed_in": "r²SCAN", "starting_structure": "a calculated one from the Alexandria database"}, "values": {"refractive_index_at_long_wavelengths": 1.69, "electronic_permittivity": 2.85, "refractive_index_at_589_nm": 1.73, "refractive_index_at_589_nm_by_polarisation": {"across c": 1.73, "along c": 1.72}, "birefringence_at_long_wavelengths": 0.009, "birefringence_at_589_nm": 0.01, "abbe_number": null, "onset_of_direct_absorption_at_1_per_μm_eV": 3.45, "onset_above_band_gap_eV": 1.57, "onset_of_direct_absorption_at_10_per_μm_eV": 5.36, "direct_absorption_at_589_nm_per_μm": 0.018, "efficiency_of_an_ideal_solar_cell_0.5_μm_thick_by_direct_absorption_percent": 2.0}, "ground_state": {"method": "r²SCAN", "program": "dft", "energy_above_hull_meV_per_atom": 20, "magnetic_order": "none"}, "notes_on_the_results": {"notes": ["Every transition is moved up by 1.36 eV, which makes the least direct gap 1.88 eV, as in HSE06. That is also its band gap.", "The transition across r²SCAN's least direct gap, at Γ, is forbidden or nearly so: its Kane energy 2|p|²/m is under 0.01 eV. No transition at that point up to 3.0 eV higher has a mean Kane energy of 1 eV.", "Direct absorption that is under 1 per μm, but can still matter in a thick piece, begins at the least direct gap of 1.88 eV.", "The polarisations' onsets lie close together: their spread, from where one reaches 1 per μm to where all do, is 0.05 eV.", "Up to 9 eV, the mean ε₂, smoothed by 0.1 eV, has peaks of 0.83 at 3.9 eV, 0.63 at 4.6 eV and 1.7 at 7.5 eV.", "Light of 589 nm lies above the direct gap, so the index there is the real part of a complex one, which we haven't tested and which can change fast with the wavelength. The mean index rises by 0.0330 from 656 to 486 nm, for an Abbe number of 22.1, which doesn't count, since the crystal absorbs at or near those wavelengths.", "Sunlight (AM1.5G) offers 17.5 mA/cm² above the band gap of 1.88 eV, of which a film 500 nm thick on a mirror, with no reflection at its front, absorbs 1.4. With only the radiative loss of a perfect absorber with that gap, a film's efficiency would be 2.0%. That is as uncertain as the absorption near the edge.", "The shift exceeds the gap that it corrects, so the strength of the absorption near the edge is uncertain."]}, "run_times": {"this_property": ["HSE06 single point with band energies (16 atoms, 4×4×4 k-mesh, bands at 1 k-point): 34 s on 16 vCPUs (Intel Xeon).", "r²SCAN single point with independent-particle optics (16 atoms, 162 k-points, 81-point k-mesh for the optics, 137 bands, k·p interpolation between the k-points): 2.4 min on 4 vCPUs (Intel Xeon).", "r²SCAN single point with independent-particle optics (16 atoms, 162 k-points, 1 k-point for the optics, 21 empty bands): 45 s on 4 vCPUs (Intel Xeon).", "Together these used 22 vCPU-minutes."]}}